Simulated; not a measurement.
{"formula": "Ga2Ti2O7", "space_group": "P2_1/c", "property": "orbital make-up of the electronic states", "method": {"name": "r²SCAN, with Löwdin's projections of the states", "program": "our DFT code", "known_error": "In our tests on 61 crystals, our DFT code and VASP agreed within 0.05 eV on a centre and 1 point on a share nine times in ten, but another choice of orbitals often changes a share by 10 to 60% of itself, and typically moves a centre by 0.1 eV, or by 0.3 for an early metal's d and 0.7 for a metal's p."}, "notes": ["Our DFT code projects the states on free atoms' orbitals, made orthogonal by Löwdin's method, and our own script averages over energy, so counts and shares are approximate.", "A shell's centre is the mean energy of the middle 80% of its filled states, over all its element's atoms, and its marks are the means around their 10% and 90% points. Its count includes its share of the bonds, so a formally empty shell has one too.", "What a shell has below the lowest energy that is counted, as in the 2s bands of N, O and F, is left out, so its count can be short.", "Energies are from the valence-band top, and states are counted down to −12 eV, or −17 for Ga 4s. A shell may have gaps between its marks, so its centre is a mean and needn't be a level. Weight in a distant band can pull a mark far out, and the centre too.", "The shares of the highest filled and the lowest empty state are means over any states that are degenerate with them. Those within 0.3 eV can differ, since a flatter band nearby can outweigh that state.", "The rest of the states lies in shells that aren't named, such as most elements' outer s, or in no orbital, as between the atoms. Most metals' empty p shells aren't projected on, so their neighbours' counts and shares take in part of that weight.", "The remaining notes are on the crystal's structure and ground state.", "In a wide-gap oxide of Ti, V, Nb, Ta, Mo or W, the gap in r²SCAN is typically 0 to 15% below the measured edge of absorption, by our tests."], "values": {"filled_shells": {"Ga 4s": {"electrons_per_atom": 0.5, "centre_eV": -5.61, "lower_mark_eV": -6.1, "upper_mark_eV": -4.2}, "Ga 4p": {"electrons_per_atom": 0.7, "centre_eV": -3.53, "lower_mark_eV": -4.5, "upper_mark_eV": -1.9}, "Ti 3d": {"electrons_per_atom": 2.0, "centre_eV": -2.78, "lower_mark_eV": -4.6, "upper_mark_eV": -1.2}, "O 2p": {"electrons_per_atom": 4.9, "centre_eV": -2.26, "lower_mark_eV": -4.7, "upper_mark_eV": -0.7}}, "shares_within_0.3_eV_of_the_valence_band_top_percent": {"O 2p": 94, "Ti 3d": 3, "the rest": 3}, "shares_within_0.3_eV_of_the_conduction_band_bottom_percent": {"Ti 3d": 83, "O 2p": 8, "Ga 4s": 4, "Ga 4p": 1, "the rest": 3}, "shares_of_the_highest_filled_state_percent": {"O 2p": 96, "Ti 3d": 2, "the rest": 2}, "shares_of_the_lowest_empty_state_percent": {"Ti 3d": 83, "Ga 4s": 7, "O 2p": 6, "Ga 4p": 1, "the rest": 3}}, "structure": {"cell": {"a": 5.208, "b": 9.813, "c": 5.453, "beta": 98.59}, "sites": [["Ga", "4e", 0.3328, 0.187, 0.6557], ["Ti", "4e", 0.1673, 0.6167, 0.3273], ["O", "2a", 0, 0, 0], ["O", "4e", 0.0962, 0.2239, 0.3457], ["O", "4e", 0.3093, 0.001, 0.647], ["O", "4e", 0.431, 0.7172, 0.5244]], "relaxed_in": "r²SCAN", "starting_structure": "a calculated one from the Alexandria database"}, "ground_state": {"method": "r²SCAN", "program": "our DFT code", "energy_above_hull_meV_per_atom": 97, "magnetic_order": "none"}, "run_times": {"this_property": ["Our DFT code, r²SCAN single point with density of states (22 atoms, 75 k-points, 726-point k-mesh for the density of states): 34 s on 16 vCPUs (AMD EPYC)."]}}